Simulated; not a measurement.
{"formula": "Ca8MgPd2", "space_group": "C2/m", "property": "electric field gradients and quadrupole couplings", "method": {"name": "r²SCAN", "program": "our DFT code", "known_error": "In our tests on 74 crystals, 83 quadrupole couplings of various elements lay typically 10% from the measured ones, and within 25% four times in five, though small ones can be far off."}, "notes": ["The gradients are for atoms at rest. Vzz is the tensor's principal value of largest size. A coupling is the size of eQVzz/h, for the isotope's tabulated quadrupole moment Q (Stone, IAEA, INDC(NDS)-0833, 2021). A site's number counts its element's sites in the structure's order.", "The gradient at Pd is what is left of large parts that cancel. In our repeats of gradients over 0.3 × 10²¹ V/m² that passed our other checks, our DFT code's and VASP's sizes differed by over a quarter at 3 of 36 sites of Pd and 12 of 55 of Pt."], "caution": "Some of these results are doubtful; see the notes after them.", "structure": {"cell": {"a": 9.227, "b": 13.686, "c": 5.859, "beta": 102.86}, "sites": [["Ca", "4g", 0, 0.2503, 0], ["Ca", "4i", 0.3851, 0, 0.2068], ["Ca", "8j", 0.1961, 0.1335, 0.582], ["Mg", "2a", 0, 0, 0], ["Pd", "4h", 0, 0.3158, 0.5]], "relaxed_in": "r²SCAN", "starting_structure": "a calculated one from the Alexandria database"}, "values": {"sites": {"Ca1": {"Vzz_1e21_V_per_m2": -3.08, "asymmetry": 0.57, "isotope": "43Ca", "quadrupole_coupling_size_MHz": 3.04, "highest_NQR_line_MHz": 0.63}, "Ca2": {"Vzz_1e21_V_per_m2": 2.23, "asymmetry": 0.01, "isotope": "43Ca", "quadrupole_coupling_size_MHz": 2.2, "highest_NQR_line_MHz": 0.472}, "Ca3": {"Vzz_1e21_V_per_m2": -1.56, "asymmetry": 0.97, "isotope": "43Ca", "quadrupole_coupling_size_MHz": 1.54, "highest_NQR_line_MHz": 0.296}, "Mg": {"Vzz_1e21_V_per_m2": -0.79, "asymmetry": 0.01, "Vzz_axis": "at 90° to its shortest bond (to Ca)", "isotope": "25Mg", "quadrupole_coupling_size_MHz": 3.82, "highest_NQR_line_MHz": 1.15}, "Pd": {"Vzz_1e21_V_per_m2": -2.3, "asymmetry": 0.38, "isotope": "105Pd", "quadrupole_coupling_size_MHz": 36.7, "highest_NQR_line_MHz": 10.7}}}, "ground_state": {"method": "r²SCAN", "program": "our DFT code", "energy_above_hull_meV_per_atom": 50, "magnetic_order": "none"}, "notes_on_the_results": {"notes": ["At Ca1, Ca2, Ca3 and Pd, a coarser mesh of k-points may change the gradient by up to a quarter, or by 0.04 × 10²¹ V/m² where it is small.", "Where the asymmetry is near 1, Vzz's sign and axis say little."]}, "run_times": {"this_property": ["Our DFT code, r²SCAN single point with electric field gradients, 2 runs (11 atoms): 14 s (288 k-points) and 23 s (588 k-points) on 16 vCPUs (AMD EPYC)."]}}